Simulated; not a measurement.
{"formula": "BaS3", "space_group": "P2_12_12", "property": "piezoelectric response", "method": {"name": "r²SCAN+rVV10, from the Berry phases and stresses of strained cells, the Born charges and the vibrations at Γ, at 0 K, with the response to a field in r²SCAN", "program": "dft", "known_error": "In our tests of r²SCAN on three crystals like wurtzite, d₃₃ was 2 to 20% from the measured one, and a soft crystal's coefficients, or those whose electrons' and atoms' parts largely cancel, can be much further off."}, "notes": ["The coefficients are the independent ones of one domain, in Voigt's notation, with x along a and y in the plane of a and b. e is for a held strain, and d for a free crystal. Both change sign in the inverted crystal.", "The remaining notes are on the crystal's structure and ground state.", "A real form can lie above another if it is made at high pressure or temperature. DFT can also misrank two forms, as r²SCAN puts rutile above anatase, and hcp Co above bcc.", "The gap in r²SCAN+rVV10 is typically 20 to 30% too narrow, by our tests."], "caution": "Some of these results are doubtful; see the notes after them.", "values": {"largest_longitudinal_e_C_per_m2": 0.04, "largest_longitudinal_d_pC_per_N": 1.3, "largest_shear_d_pC_per_N": 3.7, "size_of_hydrostatic_d_pC_per_N": 0.0, "largest_longitudinal_g_mV_m_per_N": 12.7, "largest_thickness_coupling_k2_percent": 0.0, "largest_shear_thickness_coupling_k2_percent": 0.2, "largest_clamped_film_e31f_C_per_m2": 0.07, "largest_harvesting_figure_GPa": 0.06, "e_C_per_m2": {"e14": 0.06, "e25": 0.05, "e36": 0.01}, "d_pC_per_N": {"d14": 3.7, "d25": 2.7, "d36": 0.3}, "elastic_constants_GPa": {"C11": 65.2, "C12": 19.3, "C13": 16.2, "C22": 73.9, "C23": 17.1, "C33": 74.7, "C44": 16.4, "C55": 17.8, "C66": 20.3}}, "structure": {"cell": {"a": 8.424, "b": 9.987, "c": 5.043}, "sites": [["Ba", "2a", 0, 0, 0.0142], ["Ba", "2b", 0, 0.5, 0.9727], ["S", "4c", 0.1861, 0.2092, 0.5925], ["S", "4c", 0.2447, 0.0076, 0.5308], ["S", "4c", 0.2499, 0.2491, 0.9857]], "relaxed_in": "r²SCAN+rVV10", "starting_structure": "a calculated one from the Materials Project"}, "ground_state": {"method": "r²SCAN+rVV10", "program": "dft", "energy_above_hull_meV_per_atom": 59, "magnetic_order": "none"}, "notes_on_the_results": {"notes": ["The longitudinal e is largest in size along (x, y, z) = (0.58, 0.58, 0.58), at +0.04 C/m². Of that, −0.01 comes from the electrons with the atoms held, and +0.05 from the atoms' shifts, to which the vibration at 89 cm⁻¹ (63% S and 37% Ba, by kinetic energy) gives +0.05.", "A plate's most nearly longitudinal thickness vibration has a coupling k² of under 0.1%, however the plate is cut. A shear thickness vibration's k² is up to 0.2%, with the normal along (x, y, z) = (0.73, 0.69, 0.00). Its motion is along (x, y, z) = (0.00, 0.00, 1.00), with an e of 0.05 C/m² in size and a stiffness at zero field of 17.1 GPa. The static permittivity along that normal is 11.1.", "In a film that its substrate holds in the plane, the transverse coefficient e₃₁,f, which is the charge on its faces for a stretch in the plane, is up to 0.07 C/m² in size, with the film's normal along (x, y, z) = (0.83, 0.38, 0.41). With that normal, e₃₁,f is −0.07 C/m² for a stretch along (x, y, z) = (−0.09, −0.64, 0.76), against +0.01 for one across that. Of the −0.07, −0.01 comes from the electrons with the atoms held, and −0.06 from the atoms' shifts, to which the vibration at 89 cm⁻¹ (63% S and 37% Ba, by kinetic energy) gives −0.14. The harvesting figure e₃₁,f²/ε is up to 0.06 GPa, with the normal along (x, y, z) = (0.87, 0.33, 0.37), where the film's relative permittivity is 10.1.", "In size, the largest longitudinal d is 1.3 pC/N, along (x, y, z) = (0.58, 0.58, 0.58). The largest voltage coefficient g of a plate with electrodes on its faces, which is d over the free crystal's permittivity, both along its normal, is 12.7 mV m/N, along (x, y, z) = (0.62, 0.55, 0.57). The largest shear coefficient of any cut is 3.7 pC/N in size, with the field along a, and the shear in the plane normal to the field. The crystal isn't polar, so an equal pressure on all sides gives no polarisation.", "No total e here reaches 0.1 C/m², and two programs' values can differ by 0.02 C/m², so e and the figures that follow from it are rough.", "The remaining notes are on the crystal's structure and ground state.", "The crystal lies 59 meV per atom above another structure of this formula, one from the Materials Project in space group P-42_1m."]}, "run_times": {"this_property": ["r²SCAN+rVV10 finite-difference Γ-point phonons with their ground state (16 atoms, 48 k-points): 1.9 min on 16 vCPUs (AMD EPYC).", "r²SCAN DFPT permittivity and Born charges with their ground state (16 atoms, 48 k-points, further k-points of its own for the field's response): 50 s on 16 vCPUs (AMD EPYC).", "r²SCAN+rVV10 single point with Berry-phase polarisation, 7 runs (16 atoms, 112 k-points): 8 to 16 s each on 16 vCPUs (AMD EPYC), summing to 91 s.", "Together these used 69 vCPU-minutes."]}}